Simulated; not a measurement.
{"what": "The least recoil energy that knocks Cl off a surface, as in sputtering and in the ion step of plasma atomic layer etching", "surface": "bare TiN(100), then modified (N replaced by 3 Cl: 2 in the cell, or 2.8 per nm²)", "kick": "It's given to the Cl atom, along the outward normal.", "series": "Other records change the material, its ending, the modifier, its coverage, the kicked atoms or the angle.", "method": "Born–Oppenheimer molecular dynamics in plane-wave PAW DFT, with r²SCAN in VASP, a cutoff of 400 eV and no dipole correction. It has a shifted 2×2 mesh, Gaussian smearing of 0.2 eV, whose free energy it follows, and the PAW files Cl, N and Ti_pv.", "search": "The kicked atoms are given one common velocity, and the rest start still, at 0 K. Velocity Verlet moves them on VASP's forces, with no thermostat and a time step that keeps each move under about 0.1 Å. As bonds stretch, the electrons are solved again from spin-polarised starts, and a lower state is taken. A trial near the threshold then goes back to about where that state became the lower. The energy that it still gains is added to the outward motion of the kicked atoms and their ligands. A trial ends once the leading atom has turned back, or has come clear, with whatever it carries, by 2.5 Å more than the covalent radii's sum and at least 4 Å, or by 0.8 Å less once it's over the whole slab and pulled by under 0.2 eV/Å. One that does neither in 1.6 ps or 700 steps, or that nears the slab's next image, counts as not leaving. One that is clear counts as leaving if it has energy to spare. That is its kinetic energy along the normal, less the binding that remains and the numerical drift of the total energy, of which a hot molecule, or one with atoms that weren't kicked, is charged only its rise's share. The binding comes from the slab and the fragment calculated apart, each neutral and as it stands. Kicks are tried until one that takes it off and one that doesn't lie within 6%. That assumes that a stronger kick never does less, which can fail where the atom runs into others or can take them with it. Where that seemed likely, a weaker kick was tried too.", "limits": "This is one site and one direction, and counts only the first flight. What leaves is taken to be neutral, and the electrons stay in their lowest state that was found. Their total spin is free to change, which a real flight may be too quick for, and would then cost more. There are no vibrations, which would spread the threshold, and no spin–orbit coupling, which would lower it for a heavy open-shell atom. It isn't the ion energy at which sputtering begins, since an ion passes on only part of its energy, and that has to be turned outwards.", "check_against_measurements": "Three thresholds in r²SCAN were checked against electron-beam damage. A threshold's largest part is the energy to free an atom, which was checked by 24 elements' cohesive energies, without zero-point or spin–orbit terms. In r²SCAN those are a mean of 0.36 eV (6%) off, and the differences between elements 0.51 eV (25%), of which 94% have the right sign. The three thresholds meet the marks that were set beforehand, and those differences miss theirs, of 20%. Neither check has a surface of this sort, so it's unchecked.", "slab": "Ti₃₂Cl₆N₃₀, over 71 Å². The slab was cut from the bulk crystal, with 4 atomic layers. The lowest 2 are held at the bulk's places. The modified layer is the lowest, in r²SCAN+rVV10 in our DFT code, of those that learned potentials proposed after 7,235 trial structures. A plasma leaves a layer that is less ordered, and often thicker. Its lattice is r²SCAN+rVV10's, from our DFT code. Its free atoms were relaxed in r²SCAN in VASP, to a largest force of 0.03 eV/Å.", "threshold_in_r²SCAN": {"eV": 6.81, "between_eV": [6.476, 6.832], "found": "where the spare energy vanishes, by interpolation", "the_Cl_leaves_just_above_it_as": "Cl", "ratio_to_the_frozen_removal_energy": 1.38, "note": "After a kick of 6.476 eV, Cl comes clear, but too slowly along the normal to get away. It then still has 0.8 eV of sideways motion, and wasn't followed further, so it might bounce off, and a kick under this threshold remove it in the end."}, "doubts": ["Some of these results are doubtful; see the notes after them."], "the_kicked_atoms": {"about": "In r²SCAN, before the kick. Bonds are judged by distance, up to 1.25 times the covalent radii's sum, but none is counted between a compound's cations, and only one for an H on a non-metal. Bader's charges scatter by about 0.1 e between like atoms.", "kicked_mass_Da": 35.5, "depth_of_the_Cl_under_the_highest_atom_Å": 0.0, "bonds_to_the_rest_Å": {"Cl–Ti": [2.38, 2.54]}, "Bader_charges_e": {"the_kicked_Cl": -0.65, "mean_of_the_atoms_that_hold_it": {"Ti": 1.75}}}, "frozen_removal_energy": {"about": "The energy to take the kicked atoms far away with every atom frozen, theirs and the slab's, as single points on the r²SCAN structure. The slab and the free atoms are each neutral, and each the lowest that a few starting spins led to. The other methods start from r²SCAN's electronic states, and only rVV10 has long-range dispersion. Nothing relaxes, so it's more than a desorption energy.", "eV": {"r²SCAN": 4.93, "r²SCAN+rVV10": 5.11, "PBEsol": 5.18, "RPBE": 4.43}, "the_methods": "agree that it costs energy", "spread_eV": 0.75, "spread_%_of_r²SCAN's": 15.2, "moments_in_r²SCAN_μB": {"free Cl": 1, "the slab that is left": 1.15}, "note": "The slab that is left has 1.0 μB in PBEsol and 1.1 μB in RPBE."}, "trials_in_r²SCAN": [{"kick_eV": 6.476, "outcome": "Cl comes clear, but would fall back", "after_fs": 143, "steps_calculated": 66, "highest_rise_Å": 4.95, "kinetic_energy_along_the_normal_eV": 0.69, "binding_that_remains_eV": 1.15, "spare_eV": -0.5, "gained_by_changes_of_spin_state_eV": 0.03, "drift_of_the_total_energy_%_of_the_kick": 0.6}, {"kick_eV": 6.832, "outcome": "Cl leaves", "after_fs": 120, "steps_calculated": 60, "highest_rise_Å": 4.79, "kinetic_energy_along_the_normal_eV": 1.25, "binding_that_remains_eV": 1.18, "spare_eV": 0.03, "gained_by_changes_of_spin_state_eV": 0.03, "drift_of_the_total_energy_%_of_the_kick": 0.5}, {"kick_eV": 7.208, "outcome": "Cl leaves", "after_fs": 108, "steps_calculated": 56, "highest_rise_Å": 4.74, "kinetic_energy_along_the_normal_eV": 1.8, "binding_that_remains_eV": 1.18, "spare_eV": 0.6, "gained_by_changes_of_spin_state_eV": 0.04, "drift_of_the_total_energy_%_of_the_kick": 0.3}], "the_slowest_flight_that_left": {"about": "In r²SCAN, after the kick of 6.832 eV. The rise, the kinetic energy and the pull are along the normal, for the centre of mass of the kicked atoms with any ligands that hung on them, less any that have broken away. Their moment is that within the PAW spheres, which hold only part of it.", "columns": ["fs", "rise_Å", "kinetic_energy_eV", "the_cell's_potential_energy_eV", "pull_back_eV_per_Å", "moment_μB"], "rows": [[8.76, 0.53, 6.39, 0.44, 1.31, 0.0], [18.16, 1.06, 5.58, 1.17, 1.61, 0.0], [26.5, 1.51, 4.84, 1.74, 1.67, 0.0], [37.27, 2.04, 3.97, 2.38, 1.63, 0.0], [48.99, 2.55, 3.15, 3.01, 1.55, 0.0], [61.76, 3.05, 2.47, 3.56, 1.27, 0.11], [75.65, 3.53, 1.94, 4.02, 0.97, 0.19], [93.2, 4.06, 1.52, 4.37, 0.59, 0.25], [109.17, 4.5, 1.32, 4.53, 0.31, 0.29]], "hardest_pull_eV_per_Å": 1.68, "at_a_rise_of_Å": 1.42, "as_Cl_comes_clear": {"angle_from_the_normal_deg": 37, "kinetic_energy_of_its_sideways_motion_eV": 0.69, "kinetic_energy_of_the_slab_eV": 0.36, "largest_move_of_an_atom_of_the_slab_Å": 0.57}}, "least_energy_of_a_particle_that_could_give_the_kick": {"about": "By the kinematics of one elastic head-on collision, from the r²SCAN threshold. They hold only for one direct hit from behind the atom, as by an electron that has crossed a thin foil, and aren't thresholds for a plasma's ions.", "an_ion_eV": {"He": 18.7, "Ne": 7.36, "Ar": 6.83, "Kr": 8.15, "Xe": 10.2}, "an_electron_keV": 100.0}, "tests_of_the_method": {"The frozen removal energy in r²SCAN on a shifted 4×4 mesh": {"eV": 4.92, "difference_eV": -0.01, "difference_%": -0.2}}, "structure": {"about": "In Å, with atoms counted from 0.", "cell": [[8.449, 0.0, 0.0], [0.0, 8.449, 0.0], [0.0, 0.0, 22.9]], "symbols": ["Ti", "Ti", "Ti", "Ti", "Ti", "Ti", "Ti", "Ti", "N", "N", "N", "N", "N", "N", "N", "N", "Ti", "Ti", "Ti", "Ti", "Ti", "Ti", "Ti", "Ti", "N", "N", "N", "N", "N", "N", "N", "N", "Ti", "Ti", "Ti", "Ti", "N", "N", "N", "Ti", "Ti", "Ti", "Ti", "N", "N", "Ti", "Ti", "Ti", "Ti", "N", "N", "N", "Ti", "Ti", "Ti", "Ti", "N", "N", "N", "N", "N", "N", "Cl", "Cl", "Cl", "Cl", "Cl", "Cl"], "positions": [[2.112, 4.224, 2.0], [4.224, 6.336, 2.0], [2.112, 0.0, 2.0], [4.224, 2.112, 2.0], [6.336, 4.224, 2.0], [0.0, 6.336, 2.0], [6.336, 0.0, 2.0], [0.0, 2.112, 2.0], [4.224, 4.224, 2.0], [6.336, 6.336, 2.0], [4.224, 0.0, 2.0], [6.336, 2.112, 2.0], [0.0, 4.224, 2.0], [2.112, 6.336, 2.0], [0.0, 0.0, 2.0], [2.112, 2.112, 2.0], [4.224, 4.224, 4.112], [6.336, 6.336, 4.112], [4.224, 0.0, 4.112], [6.336, 2.112, 4.112], [0.0, 4.224, 4.112], [2.112, 6.336, 4.112], [0.0, 0.0, 4.112], [2.112, 2.112, 4.112], [6.336, 4.224, 4.112], [0.0, 6.336, 4.112], [6.336, 0.0, 4.112], [0.0, 2.112, 4.112], [2.112, 4.224, 4.112], [4.224, 6.336, 4.112], [2.112, 0.0, 4.112], [4.224, 2.112, 4.112], [6.408, 4.238, 6.154], [-0.006, 6.291, 6.302], [2.04, 4.237, 6.322], [4.233, 6.3, 6.488], [2.115, 6.333, 6.288], [4.241, 4.239, 6.323], [6.335, 6.326, 6.311], [0.067, 8.499, 8.275], [2.013, 6.33, 8.422], [4.091, 4.209, 8.468], [6.431, 6.574, 8.45], [4.234, 6.318, 8.534], [-0.003, 4.216, 6.206], [6.331, -0.003, 6.28], [0.0, 2.151, 6.14], [2.119, -0.016, 6.239], [4.227, 2.162, 6.247], [2.104, 2.116, 6.272], [4.223, -0.009, 6.274], [6.344, 2.134, 6.267], [4.152, -2.065, 10.51], [2.176, 2.119, 8.324], [4.166, 0.013, 8.409], [6.227, 1.955, 8.296], [2.087, 0.014, 8.323], [4.213, 2.108, 8.335], [0.009, 0.008, 6.234], [-0.008, -1.906, 8.301], [2.186, 4.182, 8.337], [-2.102, 8.497, 8.409], [6.772, 4.164, 8.895], [6.477, -1.916, 10.987], [4.173, -4.404, 10.955], [0.174, 1.801, 9.97], [1.811, -2.123, 10.893], [4.073, 0.28, 10.897]], "held_atoms": [0, 1, 2, 3, 4, 5, 6, 7, 8, 9, 10, 11, 12, 13, 14, 15, 16, 17, 18, 19, 20, 21, 22, 23, 24, 25, 26, 27, 28, 29, 30, 31], "kicked_atoms": [63], "direction_of_the_kick": [0, 0, 1], "moves_of_over_0.2_Å_by_the_end_of_the_trial_at_6.832_eV": {"Ti 52": [0.17, -0.05, 0.54], "Cl 62": [0.02, 0.07, 0.26], "Cl 63": [-1.6, -0.16, 4.79], "Cl 64": [0.17, -0.13, 0.18], "Cl 66": [0.19, 0.04, 0.09], "Cl 67": [0.43, 0.04, 0.16]}}, "notes_on_the_results": {"doubts": ["At 6.476 eV much binding remained where the trajectory stopped, 1.15 eV (18% of the kick). That usually means that the fragment still shares charge with the slab, which r²SCAN exaggerates. Any further loss to the slab is neglected.", "At 6.832 eV much binding remained where the trajectory stopped, 1.18 eV (17% of the kick). That usually means that the fragment still shares charge with the slab, which r²SCAN exaggerates. Any further loss to the slab is neglected."]}, "run_times": ["r²SCAN relaxation in VASP (68 atoms): 1,006 s on 32 vCPUs (Intel Xeon).", "single point in VASP (r²SCAN), 7 runs (67 to 68 atoms): 207 to 3,089 s each on 32 vCPUs (AMD EPYC, Intel Xeon).", "single points of a free atom or molecule in VASP, in several spin states (r²SCAN) (1 atoms): 31 s on 16 vCPUs (AMD EPYC).", "a leg of a r²SCAN trajectory in VASP, 7 runs (68 atoms): 1,586 to 4,731 s each on 32 vCPUs (AMD EPYC, Intel Xeon).", "single points in VASP (r²SCAN, r²SCAN+rVV10, PBEsol, RPBE), 2 runs (67 to 68 atoms): 373 to 711 s each on 32 vCPUs (AMD EPYC).", "single points of a free atom or molecule in VASP, in several spin states (r²SCAN, r²SCAN+rVV10, PBEsol, RPBE) (1 atoms): 41 s on 16 vCPUs (AMD EPYC).", "r²SCAN single point in VASP, with Bader's charges by critic2 (68 atoms): 271 s on 32 vCPUs (AMD EPYC)."]}